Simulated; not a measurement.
{"formula": "Sc2TeS2", "space_group": "Immm", "property": "infrared spectrum", "method": {"name": "r²SCAN+rVV10, from the harmonic vibrations at Γ and the Born charges, with the response to a field in r²SCAN", "program": "dft", "known_error": "In our tests of r²SCAN on 200 measured infrared and Raman lines of 41 crystals, half of the frequencies were within 1.6% and nine in ten within 7%, soft ones worst, but no intensity was compared with a measurement."}, "notes": ["By symmetry, the optical modes are 2Ag + 2B2g + 2B3g, seen in Raman spectra alone; and 2B1u + 2B2u + 2B3u, seen in infrared spectra alone.", "Only a few kinds of bond are examined in naming a mode's motion, so it may also stretch others.", "The lines are at their harmonic, transverse frequencies. Stability away from Γ wasn't calculated. Intensities are areas, averaged over directions and for a mole of the formula as it's written. A relative one has the largest as 100, and is null where symmetry forbids the line. Brackets give the direction of the field that is absorbed. Only the main shares of the kinetic energy are given.", "The values leave out spin–orbit coupling.", "The remaining notes are on the crystal's structure and ground state.", "Without spin–orbit coupling, a narrow gap in r²SCAN+rVV10 of a compound of Sb, Te, Hg or Tl can be too wide as well as too narrow."], "caution": "Some of these results are doubtful; see the notes after them.", "structure": {"cell": {"a": 3.9, "b": 5.079, "c": 12.531}, "sites": [["Sc", "4i", 0, 0, 0.1707], ["Te", "2b", 0, 0.5, 0.5], ["S", "4j", 0.5, 0, 0.3044]], "relaxed_in": "r²SCAN+rVV10", "starting_structure": "a calculated one, made by putting other elements into a structure from the Materials Project or the Crystallography Open Database and relaxing it with the learned potential PET-OMat"}, "values": {"infrared_active_lines": 6, "strongest_line_cm-1": 293, "its_intensity_km_per_mol": 1582, "total_intensity_km_per_mol": 4142, "highest_polar_longitudinal_frequency_cm-1": 416, "lines": [{"frequency_cm-1": 54, "symmetry": "B2u (∥ b)", "relative_intensity": 0, "raman_active": false, "kinetic_energy": "Te 55%, Sc 29%, S 16%"}, {"frequency_cm-1": 138, "symmetry": "B3u (∥ a)", "relative_intensity": 13, "raman_active": false, "kinetic_energy": "Te 55%, Sc 25%, S 20%"}, {"frequency_cm-1": 146, "symmetry": "B2g", "relative_intensity": null, "raman_active": true, "kinetic_energy": "Sc 79%, S 21%"}, {"frequency_cm-1": 153, "symmetry": "B3g", "relative_intensity": null, "raman_active": true, "kinetic_energy": "Sc 88%"}, {"frequency_cm-1": 184, "symmetry": "Ag", "relative_intensity": null, "raman_active": true, "kinetic_energy": "S 66%, Sc 34%"}, {"frequency_cm-1": 186, "symmetry": "B1u (∥ c)", "relative_intensity": 16, "raman_active": false, "kinetic_energy": "Te 54%, Sc 31%"}, {"frequency_cm-1": 237, "symmetry": "B3u (∥ a)", "relative_intensity": 82, "raman_active": false, "kinetic_energy": "S 57%, Sc 43%", "motion": "stretches Sc–S"}, {"frequency_cm-1": 253, "symmetry": "B2g", "relative_intensity": null, "raman_active": true, "kinetic_energy": "S 79%, Sc 21%", "motion": "stretches Sc–S"}, {"frequency_cm-1": 260, "symmetry": "B1u (∥ c)", "relative_intensity": 51, "raman_active": false, "kinetic_energy": "S 63%, Sc 37%", "motion": "stretches Sc–S"}, {"frequency_cm-1": 287, "symmetry": "Ag", "relative_intensity": null, "raman_active": true, "kinetic_energy": "Sc 66%, S 34%", "motion": "stretches Sc–S"}, {"frequency_cm-1": 293, "symmetry": "B2u (∥ b)", "relative_intensity": 100, "raman_active": false, "kinetic_energy": "S 61%, Sc 39%", "motion": "stretches Sc–S"}, {"frequency_cm-1": 338, "symmetry": "B3g", "relative_intensity": null, "raman_active": true, "kinetic_energy": "S 88%", "motion": "stretches Sc–S"}]}, "ground_state": {"method": "r²SCAN+rVV10", "program": "dft", "energy_above_hull_meV_per_atom": 25, "magnetic_order": "none"}, "notes_on_the_results": {"notes": ["The second strongest line, at 237 cm⁻¹, is 82% as strong as the strongest, so a small error could make them change places.", "The Born charges, as means over directions and each element's atoms, are 4.23 for Sc, −2.74 for Te and −2.86 for S. A line's dipole needn't follow from the mean Born charges, since their principal values run from −4.01 to −0.54 for Te and from −3.80 to −2.11 for S."]}, "run_times": {"this_property": ["r²SCAN+rVV10 finite-difference Γ-point phonons with their ground state (5 atoms, 144 k-points): 12 s on 16 vCPUs (AMD EPYC).", "r²SCAN DFPT permittivity and Born charges with their ground state (5 atoms, 144 k-points, 576-point k-mesh for the density and further k-points of its own for the field's response): 72 s on 4 vCPUs (AMD EPYC).", "Together these used 8.0 vCPU-minutes."]}}